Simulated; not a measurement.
{"formula": "K2CaMgP2", "space_group": "Ibam", "property": "relaxed structure and formation energy", "method": {"name": "r²SCAN+rVV10", "program": "dft"}, "notes": ["A learned potential took the relaxation's first steps, and DFT finished it. No distortion of lower symmetry was looked for, except any that an order of spins or orbitals brings, so the crystal may be unstable against one.", "The hull is built from a list of measured and predicted phases of these elements, in the same method. Most of those were relaxed by a learned potential and then loosely by DFT, which in a few left the potential's cell as it was.", "The formation energy is relative to bcc K, fcc Ca, hcp Mg and black P (measured enthalpies usually start from red P or else from white P, which lies higher).", "Our list of phases has no other structure of this formula, so none was compared.", "The gap in r²SCAN+rVV10 is typically 20 to 30% too narrow, by our tests."], "structure": {"cell": {"a": 6.738, "b": 14.777, "c": 6.671}, "sites": [["K", "8j", 0.2221, 0.3149, 0], ["Ca", "4a", 0, 0, 0.25], ["Mg", "4b", 0.5, 0, 0.25], ["P", "8j", 0.2291, 0.5931, 0]], "relaxed_in": "r²SCAN+rVV10", "before_relaxation": {"source": "a calculated one from the Alexandria database", "space_group": "Ibam", "cell": {"a": 6.793, "b": 14.913, "c": 6.749}, "sites": [["K", "8j", 0.2165, 0.3149, 0], ["Ca", "4a", 0, 0, 0.25], ["Mg", "4b", 0.5, 0, 0.25], ["P", "8j", 0.2296, 0.5923, 0]]}}, "values": {"formation_energy_eV_per_atom": -0.878, "energy_above_hull_meV_per_atom": 14, "cohesive_energy_eV_per_atom": 3.04, "band_gap_eV": 2.09, "gap_is_direct": false, "least_direct_gap_eV": 2.33, "density_g_per_cm3": 2.05, "volume_Å3_per_atom": 27.68, "magnetic_order": "none", "dimensions_of_bonding": 3, "is_polar": false, "nearest_neighbours_Å": {"Mg–P": 2.66, "Ca–P": 2.83, "K–P": 3.29}, "neighbours": {"K": "5 P at 3.29 to 3.94 Å, 2 Mg at 3.54 Å, 2 Ca at 3.71 Å and 4 K (2 at 3.87 and 2 at 3.88 Å) [1 more P at 4.11 Å]", "Ca": "4 P at 2.83 Å [CaP₄ tetrahedron, angles 100 to 122°]", "Mg": "4 P at 2.66 Å [MgP₄ tetrahedron, angles 102 to 118°]", "P": "2 Mg at 2.66 Å, 2 Ca at 2.83 Å and 5 K at 3.29 to 3.94 Å"}, "shortest_distances_of_other_pairs_Å": {"Ca–Ca": 3.34, "Mg–Mg": 3.34, "Ca–Mg": 3.37}, "lowest_mixture_of_other_formulas": [{"formula": "KCaP", "space_group": "P4/nmm", "share_of_atoms": 0.5, "formation_energy_eV_per_atom": -0.969, "structure_is_by_analogy": true}, {"formula": "KMgP", "space_group": "P4/nmm", "share_of_atoms": 0.5, "formation_energy_eV_per_atom": -0.816, "structure_is_from": "the Materials Project"}], "energy_above_that_mixture_meV_per_atom": 14}, "notes_on_the_results": {"notes": ["Through its 4 P, Ca shares edges with 2 Ca and 2 Mg, and corners with 4 Mg. Through its 4 P, Mg shares edges with 2 Ca and 2 Mg, and corners with 4 Ca. That count leaves out K.", "No moments survive from a start with parallel spins.", "The band gap is indirect, from a point near k = (0.45, 0.05, 0) to Γ. The least direct gap lies at Γ. Here k is in the reciprocal axes of the conventional cell."], "on_the_method": {"known_error": "On compounds with a large volume per atom in our tests, it missed measured formation enthalpies by 0.06 eV per atom and volumes by 1.7% on average. Its competing phases and elements may have used any of our builds. Put on one zero, their energies agreed within 0.13 meV per atom in nine of ten, but about one magnetic run in fifty ended in another state."}}, "run_times": {"relaxation_and_ground_state": ["The learned potential PET-MAD, first guess at the structure, which DFT may not use (12 atoms): 16 s on 4 vCPUs (AMD EPYC).", "r²SCAN+rVV10 single point, 2 runs (12 atoms): 16 s (32 k-points, spin-polarised) and 23 s (128 k-points) on 4 vCPUs (Intel Xeon).", "r²SCAN+rVV10 relaxation (12 atoms, 32 k-points, 5 steps): 8 s on 4 vCPUs (AMD EPYC).", "r²SCAN+rVV10 single point with band energies (12 atoms, 32 k-points, bands at 45 k-points): 7 s on 16 vCPUs (Intel Xeon).", "r²SCAN+rVV10 single point with band energies, 2 runs (12 atoms, 32 k-points): 6 s (bands at 15 k-points) and 6 s (bands at 11 k-points) on 4 vCPUs (AMD EPYC).", "Together these used 6.9 vCPU-minutes."]}}